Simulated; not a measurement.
{"property": "capture of carriers at a defect's level", "host": "α-Al₂O₃", "formula": "Al2O3", "space_group": "R-3c", "defect": "C on a site of Al next to an interstitial O", "symbol": "C_Al–O_i", "level": "(0/-1)", "series": ["Capture at the levels of C_Al–O_i in α-Al₂O₃", "Capture at the (0/-1) level of C_Al in α-Al₂O₃, alone and with a neighbouring defect", "Capture at the (0/-1) level of O_i in α-Al₂O₃, alone and with a neighbouring defect"], "method": "Every value is calculated by DFT, and not measured, in our plane-wave PAW DFT code. Each is under its method's name: the screened hybrid HSE06; DD-r²SCAN, which is r²SCAN with a share of 1/ε∞ = 0.322 of unscreened exact exchange; the middle-range hybrid HISS; or plain r²SCAN, whose gap is too narrow. The cell has 190 sites, on r²SCAN's lattice, with one mean-value k-point and smooth cutoffs centred on 510 eV (HSE06 and HISS) and 540 eV (DD-r²SCAN and r²SCAN). Each charge's start came from a search of many sites, shapes and spins in r²SCAN and HSE06, on an earlier build. HSE06 relaxed those starts. To find two states that a downhill path joins, one charge's structure is then given the other charge and relaxed. Each method relaxed both states at those spins, and followed each along the line through the minima, with closed shells kept unpolarised. Lower electronic states were searched for at both minima's structures, and not at the other points. The points take a looser SCF tolerance than the default, which moved a test's energy by under 0.2 meV. Where the carrier leaves its orbital on the defect, the difference of the two curves is extended as a straight line. Levels have Kumagai and Oba's correction (Phys. Rev. B 89, 195205), and count from that method's own band edges. The ions beyond the cell are added, as a second vibration that a point charge displaces, to the relaxation energies, Huang–Rhys factors, light, barriers and cross-sections. Cross-sections follow Alkauskas, Yan and Van de Walle (Phys. Rev. B 90, 075202), on each method's anharmonic curves. All take HSE06's electron–phonon coupling with the bands within 26 meV of the edge, uncorrected for the cell's charge, and a point charge's Sommerfeld factor at HSE06's harmonic mean mass. That analysis is by our own code. There is no spin–orbit coupling, dispersion term, vibrational entropy or narrowing of the gap by vibrations.", "lab_check": {"result": "This kind missed most of the marks that were set before it was compared with measurements. Only its levels passed. The figures are HSE06's, mostly for Si, Ge and GaN, and no gate oxide or silicon nitride was checked.", "levels": "Passed in HSE06 and DD-r²SCAN, and missed in the other two. 55 of 57 were found, and missed by 0.13 eV on average (10% of the gap), and by up to 0.67. DD-r²SCAN's missed by 0.13, HISS's by 0.18 and r²SCAN's by 0.28. Differences within a host missed by 0.14 eV, which is 90% of their mean size, though those over 0.2 eV had the right sign in 93% of pairs. The only three in oxides (Ga₂O₃ and ZnO) were all about 0.4 eV too shallow (34 to 71% of their depth). HSE06's gaps of GaN and AlN are 8% too narrow, and the other hybrids' 5 to 16% too wide. Oxides' gaps may be further off.", "relaxation_energies": "Missed. 20 were too large by 0.17 eV on average (53% of the measured mean), as an offset and not a factor, and the other hybrids' were larger still. In GaN about 0.07 eV of that comes from how the measured ones are defined. Changes within a host were good to 28%, and those over 0.1 eV had the right sign in 96% of pairs. Ten phonon energies were 37% too low, largely as they leave out the ions beyond the cell.", "light": "Missed. All 16 energies were too low, by 0.45 eV on average (17%; DD-r²SCAN's missed by 12% and HISS's by 11%) and by up to 1.3 in ZnO, though changes over 0.2 eV within a host all had the right sign. Ten widths in GaN were within 11% on average, but their order was unreliable.", "cross_sections": "Missed badly. 30 of 44 got a value. The 16 that release under three times their relaxation energy were off by a median factor of 10, and by up to 10⁵. The other 14 were off by a median factor of about 6,000, and by up to 10¹⁰ or more, nearly all too low, as were all 7 at attractive centres.", "barriers": "Missed. The cross-sections' own had a value for only 11, which missed by 0.02 eV on average, or as much as their size. Of the 16 classical barriers on the curves, 8 were under 0.1 eV, and the rest were 0.12 to 2.3 eV. So a high barrier or a small cross-section here doesn't show that the real capture is slow."}, "known_error": "A random sample, of 69 levels of 25 defects, was repeated in HSE06 in a cell about twice as large, at one k-point. In gaps over 2 eV the levels moved by 0.3% of the gap on average, the relaxation energies by 1.5% of their mean and the barriers by 5% of theirs. In narrower gaps those were 1.3%, 7% and 27%, the last mostly in a few cases. Cross-sections typically moved under twofold, but at worst by over 10⁵ (in Ge). By the later, fuller set of those repeats, about one in nine distances between the minima, and one in seven Huang–Rhys factors, moved by 10% or more. Searching 26 crossings in all coordinates changed their barriers by about 20% of their mean, and lowered 5 by over 0.1 eV. In a small cell, VASP's HSE06 repeated 172 sums of the two relaxation energies to 0.3% of their mean in the wider gaps, and to 0.5% in the narrower. In one more it ended in another electronic state, and was 55% higher. A barrier that rests on an extended curve is rough. Searching 61 defects again, with three times the random moves, found a lower state at 7 of their 183 stable charges (4%).", "definitions": "Q is the mass-weighted distance along the straight line from the higher charge's minimum (x = 0) to the lower's (x = 1). A charge's relaxation energy is its energy at the other's structure above its own minimum. Its phonon energy is from the cell's curvature along Q about that minimum, and its Huang–Rhys factor counts the phonons in its relaxation. A barrier on the curves is the least classical energy at which the two states meet, with the carrier at its band's edge. Tunnelling or a crossing off the line can make a real activation energy far lower, and a repulsive centre's field adds to it. Marcus's is (released − λ)²/4λ, for the mean relaxation energy λ, where the two are within twofold. A capture is inverted if it releases more than the final charge's relaxation energy. Light's energies are vertical ones, between the level and that band's edge. They're given where they lie in the gap and both charges keep the carrier on the defect, and don't show that it glows. A width is at half height, for a Gaussian. It takes one vibration along the line for all those in the cell, and so is narrower than they would give wherever soft and stiff ones both take part. A cross-section is for direct capture by many phonons alone, into one final structure, and is the coefficient over √(3kT/m), with the density-of-states mass. It leaves out capture through excited or hydrogen-like states, other vibrations, Auger capture and light, so a real one can be far larger. The carrier is taken to be in its band, though many oxides trap holes by themselves. A host's atom between the sites, with an empty site beside it, has sometimes just swung aside by about 1 Å, with its bonds whole. A small v is a vacancy.", "notes_with_values_in_HSE06_unless_they_name_another_method": ["Some of these results are doubtful; see the notes after them."], "band_gap_eV": {"HSE06": 8.11, "DD-r²SCAN": 10.15, "HISS": 9.45, "r²SCAN": 7.15}, "level_above_valence_band_eV": {"HSE06": 2.93, "DD-r²SCAN": 3.93, "HISS": 3.39, "r²SCAN": 2.26}, "distance_between_the_minima_u½Å": {"HSE06": 1.62, "DD-r²SCAN": 1.69, "HISS": 1.7, "r²SCAN": 1.48}, "longest_move_of_an_atom_Å": {"HSE06": 0.23, "DD-r²SCAN": 0.24, "HISS": 0.24, "r²SCAN": 0.2}, "part_of_each_relaxation_energy_from_ions_beyond_the_cell_eV": 0.39, "states": [{"charge": 0, "net_spin_μB": 1, "structure_in_HSE06": "One O lies 0.79 Å from a 6-fold site of Al, with 1 C at 1.19 Å and 4 O at 1.84 to 2.26 Å. One C lies 0.93 Å from a 6-fold site of Al, with 3 O at 1.19 to 1.34 Å. Those two atoms are 1.19 Å apart.", "relaxation_energy_eV": {"HSE06": 1.44, "DD-r²SCAN": 1.73, "HISS": 1.73, "r²SCAN": 1.15}, "phonon_energy_meV": {"HSE06": 65, "DD-r²SCAN": 67, "HISS": 67, "r²SCAN": 62}, "Huang_Rhys_factor": {"HSE06": 20.0, "DD-r²SCAN": 24.0, "HISS": 24.0, "r²SCAN": 16.0}}, {"charge": -1, "net_spin_μB": 0, "structure_in_HSE06": "One O lies 0.64 Å from a 6-fold site of Al, with 1 C at 1.16 Å and 6 O at 2.11 to 2.73 Å. One C lies 0.89 Å from a 6-fold site of Al, with 3 O at 1.16 to 1.38 Å. Those two atoms are 1.16 Å apart.", "relaxation_energy_eV": {"HSE06": 1.84, "DD-r²SCAN": 1.98, "HISS": 2.01, "r²SCAN": 1.63}, "phonon_energy_meV": {"HSE06": 66, "DD-r²SCAN": 67, "HISS": 67, "r²SCAN": 67}, "Huang_Rhys_factor": {"HSE06": 26.0, "DD-r²SCAN": 27.0, "HISS": 28.0, "r²SCAN": 22.0}}], "electron_capture": {"reaction": "C_Al–O_i(0) + e⁻ → C_Al–O_i(-1)", "centre": "neutral", "energy_released_eV": {"HSE06": 5.19, "DD-r²SCAN": 6.22, "HISS": 6.05, "r²SCAN": 4.89}, "Marcus's_barrier_eV": {"HSE06": 1.92, "DD-r²SCAN": "over 2.5", "HISS": 2.35, "r²SCAN": 2.2}, "emitted_light_eV": {"HSE06": 3.35, "DD-r²SCAN": 4.24, "HISS": 4.05, "r²SCAN": 3.26}, "its_width_at_0_K_eV": {"HSE06": 0.91, "DD-r²SCAN": 0.94, "HISS": 0.95, "r²SCAN": 0.88}, "absorbed_light_that_frees_the_carrier_eV": {"HSE06": 6.63, "DD-r²SCAN": 7.95, "HISS": 7.78, "r²SCAN": 6.03}, "direct_multiphonon_cross_section_at_300_K_cm²": {"HSE06": "under 1e-24", "DD-r²SCAN": "under 1e-24", "HISS": "under 1e-24", "r²SCAN": "under 1e-24"}, "in_HSE06": {"coupling_eV_per_u½Å": 0.021, "coupling_taken_at": "C_Al–O_i(-1)", "Sommerfeld_factor_at_300_K": 1.0}}, "hole_capture": {"reaction": "C_Al–O_i(-1) + h⁺ → C_Al–O_i(0)", "centre": "attractive", "energy_released_eV": {"HSE06": 2.93, "DD-r²SCAN": 3.93, "HISS": 3.39, "r²SCAN": 2.26}, "barrier_rests_on_an_extended_curve_in": "DD-r²SCAN and HISS", "barrier_on_the_curves_eV": {"HSE06": "not found, as the level stops moving"}, "Marcus's_barrier_eV": {"HSE06": 0.25, "DD-r²SCAN": 0.58, "HISS": 0.31, "r²SCAN": 0.14}, "emitted_light_eV": {"HSE06": 1.48, "DD-r²SCAN": 2.19, "HISS": 1.66, "r²SCAN": 1.12}, "its_width_at_0_K_eV": {"HSE06": 0.63, "DD-r²SCAN": 0.75, "HISS": 0.73, "r²SCAN": 0.61}, "absorbed_light_that_frees_the_carrier_eV": {"HSE06": 4.77, "DD-r²SCAN": 5.9, "HISS": 5.4, "r²SCAN": 3.89}, "doubts_on_the_cross_section": "An attractive centre often captures much faster through its hydrogen-like states.", "direct_multiphonon_cross_section_at_300_K_cm²": {"DD-r²SCAN": 1.1e-19, "HISS": 2.2e-17, "r²SCAN": 2.9e-16}, "its_range_among_the_hybrids_in_decades": 2.3, "in_HSE06": {"coupling_eV_per_u½Å": 0.046, "coupling_taken_at": "C_Al–O_i(0)", "Sommerfeld_factor_at_300_K": 15.0}}, "agreement_between_methods": {"the_level_lies": {"in the gap's lower half": "HSE06, DD-r²SCAN, HISS and r²SCAN"}, "the_lower_barrier_on_the_curves_is": {"the hole's": "DD-r²SCAN, HISS and r²SCAN"}, "the_electron's_capture_is": {"inverted": "HSE06, DD-r²SCAN, HISS and r²SCAN"}, "the_hole's_capture_is": {"inverted": "HSE06, DD-r²SCAN, HISS and r²SCAN"}, "range_of_λ_among_the_hybrids_as_percent_of_its_mean": 13}, "atoms_in_HSE06": {"orbital_that_takes_the_carrier": "By Löwdin's projections at x = 0.5 and one k-point, which can make like atoms differ, it has 53% on O4 (mostly p), 19% on O1 (mostly p), 7% on O7 (mostly p) and 6% on C1 (mostly p), and 1% on the half of the atoms that is furthest from the defect.", "bonds_and_near_distances_that_change_most_Å_from_0_to_-1": ["O1–O4 1.84 → 2.11", "O4–Al3 1.887 → 1.775", "O4–Al2 1.823 → 1.737", "O4–Al1 1.865 → 1.786", "Al2–O8 1.894 → 1.969", "O7–Al3 2.076 → 2.148", "Al4–O7 1.824 → 1.766"], "columns": "atom | place at x = 0, in Å from the defect's middle | move to x = 1, in Å | moments at x = 0 and 1, in μB | Bader charges likewise", "nearest_atoms": ["O1 | -0.48 0.10 -0.34 | 0.01 0.20 0.11 | 0.24 0.00 | -1.02 -1.19", "C1 | 0.48 -0.10 0.34 | 0.00 0.08 0.00 | 0.05 0.00 | 2.32 2.25", "O2 | 1.62 0.31 -0.18 | 0.05 -0.03 -0.03 | 0.03 0.00 | -1.47 -1.49", "O4 | -1.27 -1.56 -0.49 | 0.01 -0.07 -0.05 | 0.54 0.00 | -1.19 -1.69", "O5 | -1.42 2.06 -0.47 | -0.05 0.09 0.01 | 0.00 0.00 | -1.68 -1.68", "O6 | 0.50 1.70 1.83 | 0.03 0.03 0.04 | 0.01 0.00 | -1.67 -1.68", "Al1 | -0.37 -2.54 0.81 | -0.02 0.04 -0.06 | 0.01 0.00 | 2.59 2.59", "Al2 | -2.79 -0.99 -1.33 | 0.08 -0.01 0.05 | 0.01 0.00 | 2.59 2.59", "Al3 | -0.34 -2.45 -1.87 | -0.04 0.00 0.02 | 0.01 0.00 | 2.58 2.58", "O7 | -1.06 -3.78 -0.45 | 0.03 -0.11 0.04 | 0.05 0.00 | -1.69 -1.72", "O8 | -4.17 -1.01 -2.63 | 0.02 0.01 0.01 | 0.00 0.00 | -1.73 -1.73", "Al4 | -0.30 -5.19 -1.31 | 0.01 -0.02 0.01 | 0.00 0.00 | 2.59 2.59"]}, "curves_in_HSE06": {"columns": "x | Q in u½Å | the cell's energy in eV above its own minimum, of C_Al–O_i(0) | of C_Al–O_i(-1). Brackets mark a point that the curve leaves out, as one charge's electrons are changing their state there or before it, and a dash one that wasn't obtained.", "points": ["-1.33 | -2.15 | 2.540 | 7.820", "-0.98 | -1.58 | 1.399 | 5.753", "-0.65 | -1.06 | 0.611 | 4.024", "-0.33 | -0.54 | 0.154 | 2.599", "0.00 | 0.00 | 0.000 | 1.444", "0.25 | 0.41 | 0.081 | 0.802", "0.50 | 0.81 | 0.310 | 0.352", "0.75 | 1.22 | 0.655 | 0.087", "1.00 | 1.62 | 1.047 | 0.000", "1.32 | 2.14 | 1.533 | 0.136", "1.67 | 2.71 | (2.129) | 0.595", "2.03 | 3.30 | – | 1.397", "2.41 | 3.91 | – | 2.599"]}, "host_crystal": {"primitive_cell_Å": ["-4.7596 0.0000 0.0000", "2.3798 -4.1219 0.0000", "-2.3798 1.3740 4.3321"], "supercell_matrix": [[-2, -3, -1], [0, 2, -1], [3, 0, -1]], "nearest_image_Å": 12.7, "means_over_directions_in_r²SCAN": {"optical_permittivity": 3.1, "static_permittivity": 10.1, "mean_longitudinal_optical_phonon_meV": 108}, "masses_of_one_band_and_valley_in_HSE06": {"electron": {"density_of_states": 0.38, "harmonic_mean": 0.38}, "hole": {"density_of_states": 2.1, "harmonic_mean": 0.9}}}, "notes_on_the_results": {"notes_with_values_in_HSE06_unless_they_name_another_method": ["C_Al–O_i(0) is never the lowest charge (a negative U), by at least 0.06 eV: +1 and -1 are equal at 2.98 eV from the valence band's edge.", "In HSE06 the level stops moving along the line before it reaches the valence band. An excited state, which an extended curve may follow, or other motions could still take it there, so this doesn't show that holes are captured slowly.", "In HSE06 the carrier moves to other atoms on the way to the valence band, and the curves follow it. Its first orbital might still reach the band.", "In r²SCAN the carrier moves to other atoms on the way to the valence band, and the curves follow it. Its first orbital might give a lower barrier."]}, "run_times": ["HSE06 relaxation and search for lower electronic states in our DFT code, 3 runs (191 atoms): 19 to 25 s each on one H100.", "HSE06 in our DFT code: both charges' relaxations, the points of both curves, and the searches for lower electronic states (191 atoms): 137 s on one H100.", "HSE06 relaxation of the perfect supercell, and band edges in the primitive cell, in our DFT code (190 atoms): 22 s on one H200.", "HSE06 electron–phonon couplings with the band edges in our DFT code (191 atoms): 110 s on one H100.", "DD-r²SCAN in our DFT code: both charges' relaxations, the points of both curves, and the searches for lower electronic states (191 atoms): 207 s on one H100.", "DD-r²SCAN relaxation of the perfect supercell, and band edges in the primitive cell, in our DFT code (190 atoms): 14 s on one H200.", "HISS in our DFT code: both charges' relaxations, the points of both curves, and the searches for lower electronic states (191 atoms): 222 s on one H100.", "HISS relaxation of the perfect supercell, and band edges in the primitive cell, in our DFT code (190 atoms): 28 s on one H200.", "r²SCAN in our DFT code: both charges' relaxations, the points of both curves, and the searches for lower electronic states (191 atoms): 686 s on 32 vCPUs (Intel Xeon 6975P-C).", "r²SCAN relaxation of the perfect supercell, and band edges in the primitive cell, in our DFT code (190 atoms): 12 s on 32 vCPUs (AMD EPYC)."]}